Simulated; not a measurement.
{"formula": "BaAg2SiTeS3", "space_group": "P1", "property": "effective masses", "method": {"name": "r²SCAN+rVV10 without spin–orbit coupling or phonons, as the bare bands' conductivity masses, averaged over each edge's carriers at 300 K", "program": "The DFT code and BoltzTraP2 26.3.1", "known_error": "In our tests against HSE06 with spin–orbit coupling, r²SCAN's mean masses were 8% off for the electrons of 12 semiconductors and 13% off for the holes of nine, which were mostly too light."}, "notes": ["A carrier's mass is the harmonic mean over directions.", "The distance to the next band is the least at one k-point, among the states within 0.1 eV of the edge.", "Coordinates of k are in the reciprocal axes of the conventional cell.", "The remaining notes are on the crystal's structure and ground state.", "r²SCAN+rVV10 puts Cu's and Ag's filled d levels too high, so such a compound's gap is typically 0.6 to 1.1 eV too narrow, and can close."], "values": {"electron_mass_mₑ": 0.48, "electron_masses_by_direction_mₑ": {"at 13° from a": 0.44, "at 28° from [011]": 0.49, "at 12° from [1−11]": 0.53}, "electron_density_of_states_mass_mₑ": 0.68, "effective_density_of_conduction_states_at_300_K_per_cm3": 1.4e+19, "conduction_bottom_at": "zone-boundary point k = (0.5, 0.5, −0.5)", "distance_to_the_next_conduction_band_eV": 1.21, "hole_mass_mₑ": 0.45, "hole_masses_by_direction_mₑ": {"at 19° from [111]": 0.31, "at 12° from a": 0.42, "at 9° from [01−1]": 0.91}, "hole_density_of_states_mass_mₑ": 0.48, "effective_density_of_valence_states_at_300_K_per_cm3": 8.3e+18, "valence_top_at": "zone-boundary point k = (0.5, 0.5, −0.5)", "distance_to_the_next_valence_band_eV": 1.27}, "structure": {"cell": {"a": 6.294, "b": 6.235, "c": 6.423, "alpha": 113.77, "beta": 112.93, "gamma": 98.47}, "sites": [["Ag", "1a", 0, 0, 0], ["Ag", "1a", 0.3609, 0.412, 0.0273], ["Ba", "1a", 0.6684, 0.2293, 0.5487], ["Si", "1a", 0.117, 0.6631, 0.4705], ["Te", "1a", 0.4924, 0.0067, 0.8946], ["S", "1a", 0.1164, 0.6664, 0.1397], ["S", "1a", 0.1537, 0.3329, 0.4772], ["S", "1a", 0.8033, 0.7265, 0.4958]], "relaxed_in": "r²SCAN+rVV10", "starting_structure": "a calculated one from the Open Quantum Materials Database"}, "ground_state": {"method": "r²SCAN+rVV10", "program": "dft", "energy_above_hull_meV_per_atom": 85, "magnetic_order": "none"}, "run_times": {"this_property": ["r²SCAN+rVV10 single point with band energies, 5 runs (8 atoms, 4×4×4 k-mesh): from 13 s (bands at 262 k-points) to 15 s (bands at 320 k-points) on 16 vCPUs (AMD EPYC), summing to 71 s.", "BoltzTraP2, band interpolation and Boltzmann transport (8 atoms, 2 bands, 649 irreducible k-points): 11 s on 4 vCPUs (AMD EPYC).", "Together these used 20 vCPU-minutes."]}}